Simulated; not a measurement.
{"formula": "TiSnS2", "space_group": "R-3m", "property": "relaxed structure and formation energy", "method": {"name": "r²SCAN", "program": "dft", "known_error": "On compounds other than oxides and halides in our tests, it missed measured formation enthalpies by 0.06 eV per atom and volumes by 1.6% on average. Its competing phases and elements may have used any of our builds. Put on one zero, their energies agreed within 0.13 meV per atom in nine of ten, but about one magnetic run in fifty ended in another state."}, "notes": ["A learned potential took the relaxation's first steps, and DFT finished it. No distortion of lower symmetry was looked for, except any that an order of spins or orbitals brings, so the crystal may be unstable against one.", "The values with spin–orbit coupling rest on a further run, with no atom moved. All the others leave it out.", "The hull is built from a list of measured and predicted phases of these elements, in the same method. Most of those were relaxed by a learned potential and then loosely by DFT, which in a few left the potential's cell as it was.", "In our tests the cohesive energies of 22 transition metals missed by 0.4 eV per atom on average, and a compound carries its elements' errors in proportion.", "The states at the Fermi level are averaged over about 0.1 eV.", "Our list of phases has no other structure of this formula, so none was compared."], "structure": {"cell": {"a": 3.397, "c": 25.475}, "sites": [["Ti", "3a", 0, 0, 0], ["Sn", "3b", 0, 0, 0.5], ["S", "6c", 0, 0, 0.3897]], "relaxed_in": "r²SCAN", "before_relaxation": {"source": "a calculated one from the Alexandria database", "space_group": "R-3m", "cell": {"a": 3.398, "c": 25.678}, "sites": [["Ti", "3a", 0, 0, 0], ["Sn", "3b", 0, 0, 0.5], ["S", "6c", 0, 0, 0.3898]]}}, "values": {"formation_energy_eV_per_atom": -1.113, "energy_above_hull_meV_per_atom": 35, "cohesive_energy_eV_per_atom": 4.58, "band_gap_eV": 0.0, "states_at_fermi_level_per_eV_per_atom": 0.57, "unenhanced_sommerfeld_coefficient_mJ_per_K2_per_mol_of_atoms": 1.35, "density_g_per_cm3": 4.51, "volume_Å3_per_atom": 21.21, "magnetic_order": "none", "formation_energy_with_spin_orbit_eV_per_atom": -1.11, "band_gap_with_spin_orbit_eV": 0.0, "states_at_fermi_level_with_spin_orbit_per_eV_per_atom": 0.57, "dimensions_of_bonding": 3, "is_polar": false, "nearest_neighbours_Å": {"Ti–S": 2.43, "Sn–S": 2.81}, "neighbours": {"Ti": "6 S at 2.43 Å and 6 Ti at 3.40 Å [TiS₆ octahedron]", "Sn": "2 S at 2.81 Å (180° apart) and 6 Sn at 3.40 Å", "S": "3 Ti at 2.43 Å and 1 Sn at 2.81 Å"}, "lowest_mixture_of_other_formulas": [{"formula": "Ti2S3", "space_group": "Cc", "share_of_atoms": 0.625, "formation_energy_eV_per_atom": -1.641, "structure_is_by_analogy": true}, {"formula": "SnS", "space_group": "Pnma", "share_of_atoms": 0.25, "formation_energy_eV_per_atom": -0.488, "structure_is_from": "the Materials Project"}, {"formula": "Sn", "share_of_atoms": 0.125}], "energy_above_that_mixture_meV_per_atom": 35}, "notes_on_the_results": {"notes": ["Through its 6 S, Ti shares edges with 6 Ti. That count leaves out Sn.", "The formation energy is relative to ω-Ti (lower in r²SCAN than its usual form), grey Sn and orthorhombic S₈.", "The relaxed crystal is itself among the listed phases, one from Alexandria.", "No lower state came from starting with parallel or opposed spins. The first, coarse run had moments, which died in the relaxation."]}, "run_times": {"relaxation_and_ground_state": ["The learned potential PET-MAD, first guess at the structure, which DFT may not use (4 atoms): 9 s on 4 vCPUs (Intel Xeon).", "r²SCAN single point, 9 runs: from 3 s (4 atoms, 432 k-points, light settings) to 20 s (8 atoms, 216 k-points, spin-polarised, light settings) on 4 vCPUs, summing to 81 s.", "r²SCAN relaxation, 3 runs (4 atoms, 5 steps): from 31 s to 41 s (both of those: 578 k-points, spin-polarised) on 4 vCPUs (Intel Xeon), summing to 1.9 min.", "r²SCAN single point with band energies (4 atoms, 675 k-points, bands at 267 k-points): 10 s on 4 vCPUs (AMD EPYC).", "r²SCAN single point with density of states (4 atoms, 2,000 k-points): 15 s on 4 vCPUs (AMD EPYC).", "r²SCAN+SOC single point with density of states (4 atoms, 2,000 k-points): 15 s on 16 vCPUs (AMD EPYC).", "Together these used 19 vCPU-minutes."]}}